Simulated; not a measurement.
{"formula": "In3Cr2Br9", "space_group": "P3m1", "property": "electric field gradients and quadrupole couplings", "method": {"name": "r²SCAN+U+rVV10 (U = 1 eV on Cr)", "program": "dft", "known_error": "In our tests on 74 crystals, none a known magnet or with a U, 83 quadrupole couplings lay typically 10% from the measured ones, but small ones can be far off, and in four salts with nearly degenerate d orbitals Fe's Mössbauer splittings were mostly 1.6 to 3 times too large."}, "notes": ["The gradients are for atoms at rest. Vzz is the tensor's principal value of largest size. A coupling is the size of eQVzz/h, for the isotope's tabulated quadrupole moment Q (Stone, IAEA, INDC(NDS)-0833, 2021). A site's number counts its element's sites in the structure's order.", "Spin–orbit coupling is left out, which can move the gradients at and beside In. In our tests it moved some heavy elements' by next to nothing, and Bi's in Bi₂Se₃ by over half.", "The gradients are those of the magnetic state, whose order, uneven filling of the orbitals or slight distortion can give a site a gradient or an asymmetry that the structure's symmetry forbids. Where it makes a site's atoms differ, the largest is given. An NQR line leaves out the hyperfine field of that order, which would split it.", "The remaining notes are on the crystal's structure and ground state.", "In our tests on five chlorides and bromides, the gap in r²SCAN with a U was up to 1.5 eV too narrow.", "r²SCAN+U+rVV10 can choose the wrong magnetic order, or give one to a crystal that really has none."], "caution": "The crystal's structure or ground state is in some doubt; see the notes after the results.", "structure": {"cell": {"a": 7.222, "c": 18.107}, "sites": [["In", "1a", 0, 0, 0], ["In", "1a", 0, 0, 0.3906], ["In", "1b", "1/3", "2/3", 0.4995], ["In", "1b", "1/3", "2/3", 0.8908], ["In", "1c", "2/3", "1/3", 0.1742], ["In", "1c", "2/3", "1/3", 0.6741], ["Cr", "1a", 0, 0, 0.6109], ["Cr", "1a", 0, 0, 0.7892], ["Cr", "1b", "1/3", "2/3", 0.1116], ["Cr", "1b", "1/3", "2/3", 0.2881], ["Br", "3d", 0.1591, 0.8409, 0.6993], ["Br", "3d", 0.1735, 0.8265, 0.1991], ["Br", "3d", 0.496, 0.504, 0.035], ["Br", "3d", 0.4958, 0.5042, 0.3639], ["Br", "3d", 0.8371, 0.1629, 0.5347], ["Br", "3d", 0.8373, 0.1627, 0.8645]], "relaxed_in": "r²SCAN+U+rVV10 (U = 1 eV on Cr)", "starting_structure": "a guess, made by putting other elements into another crystal's structure, and relaxing or resizing it with learned potentials"}, "values": {"sites": {"In1": {"Vzz_1e21_V_per_m2": -3.49, "asymmetry": 0.0, "isotope": "115In", "quadrupole_coupling_size_MHz": 65.1, "highest_NQR_line_MHz": 10.8}, "In2": {"Vzz_1e21_V_per_m2": -0.88, "asymmetry": 0.0, "isotope": "115In", "quadrupole_coupling_size_MHz": 16.4, "highest_NQR_line_MHz": 2.73}, "In3": {"Vzz_1e21_V_per_m2": -3.53, "asymmetry": 0.0, "isotope": "115In", "quadrupole_coupling_size_MHz": 66.0, "highest_NQR_line_MHz": 11.0}, "In4": {"Vzz_1e21_V_per_m2": -0.88, "asymmetry": 0.0, "isotope": "115In", "quadrupole_coupling_size_MHz": 16.4, "highest_NQR_line_MHz": 2.74}, "In5": {"Vzz_1e21_V_per_m2": -1.93, "asymmetry": 0.0, "isotope": "115In", "quadrupole_coupling_size_MHz": 36.0, "highest_NQR_line_MHz": 6.0}, "In6": {"Vzz_1e21_V_per_m2": -1.9, "asymmetry": 0.0, "isotope": "115In", "quadrupole_coupling_size_MHz": 35.4, "highest_NQR_line_MHz": 5.9}, "Cr1": {"Vzz_1e21_V_per_m2": -0.114, "asymmetry": 0.0, "isotope": "53Cr", "quadrupole_coupling_size_MHz": 0.414, "highest_NQR_line_MHz": 0.207}, "Cr2": {"Vzz_1e21_V_per_m2": -0.2, "asymmetry": 0.0, "isotope": "53Cr", "quadrupole_coupling_size_MHz": 0.736, "highest_NQR_line_MHz": 0.368}, "Cr3": {"Vzz_1e21_V_per_m2": -0.113, "asymmetry": 0.0, "isotope": "53Cr", "quadrupole_coupling_size_MHz": 0.409, "highest_NQR_line_MHz": 0.205}, "Cr4": {"Vzz_1e21_V_per_m2": -0.21, "asymmetry": 0.0, "isotope": "53Cr", "quadrupole_coupling_size_MHz": 0.763, "highest_NQR_line_MHz": 0.382}, "Br1": {"Vzz_1e21_V_per_m2": -20.6, "asymmetry": 0.31, "Vzz_axis": "at right angles to c", "isotope": "79Br", "quadrupole_coupling_size_MHz": 154, "highest_NQR_line_MHz": 78.1}, "Br2": {"Vzz_1e21_V_per_m2": -20.5, "asymmetry": 0.35, "Vzz_axis": "at right angles to c", "isotope": "79Br", "quadrupole_coupling_size_MHz": 153, "highest_NQR_line_MHz": 77.9}, "Br3": {"Vzz_1e21_V_per_m2": 21.0, "asymmetry": 0.54, "Vzz_axis": "towards a neighbouring Cr", "isotope": "79Br", "quadrupole_coupling_size_MHz": 157, "highest_NQR_line_MHz": 82.2}, "Br4": {"Vzz_1e21_V_per_m2": 22.6, "asymmetry": 0.2, "Vzz_axis": "towards a neighbouring Cr", "isotope": "79Br", "quadrupole_coupling_size_MHz": 169, "highest_NQR_line_MHz": 85.0}, "Br5": {"Vzz_1e21_V_per_m2": 20.9, "asymmetry": 0.56, "Vzz_axis": "towards a neighbouring Cr", "isotope": "79Br", "quadrupole_coupling_size_MHz": 156, "highest_NQR_line_MHz": 81.8}, "Br6": {"Vzz_1e21_V_per_m2": 22.5, "asymmetry": 0.21, "Vzz_axis": "towards a neighbouring Cr", "isotope": "79Br", "quadrupole_coupling_size_MHz": 168, "highest_NQR_line_MHz": 84.4}}}, "ground_state": {"method": "r²SCAN+U+rVV10", "program": "dft", "energy_above_hull_meV_per_atom": 37, "magnetic_order": "ferrimagnetic", "kind_of_order_is_decided_in_this_method": false}, "notes_on_the_results": {"notes": ["By Löwdin's projections, Br3's p orbital along the axis of Vzz holds 1.67 electrons, and the two across it 1.83 each on average; Br4's p orbital along the axis of Vzz holds 1.66 electrons, and the two across it 1.84 each on average; Br6's p orbital along the axis of Vzz holds 1.66 electrons, and the two across it 1.84 each on average. These counts move charge from anions to cations, so they compare only between sites with like neighbours, and to about 0.03 electron. In our tests an imbalance of under 0.2 electron followed the gradient poorly.", "The remaining notes are on the crystal's structure and ground state.", "The crystal's structure is within 0.1 Å of space group P6_3mc.", "The crystal's relaxation began in space group P6_3/m with 28 atoms in the primitive cell, and didn't keep that symmetry.", "The magnetic order is undecided, since the lowest states are too close to rank with confidence."]}, "run_times": {"this_property": ["r²SCAN+U+rVV10 single point with electric field gradients (28 atoms, 50 k-points, spin-polarised): 36 s on 16 vCPUs (AMD EPYC).", "r²SCAN+U+rVV10 single point (28 atoms, 50 k-points, spin-polarised): 2.2 min on 16 vCPUs (Intel Xeon).", "Together these used 44 vCPU-minutes."]}}